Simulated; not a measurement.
{"material": "amorphous SiO₂/largely crystalline HfO₂ with an oxide layer of 75% Hg and 25% Ta", "family": "dipole layers between amorphous silica and largely crystalline hafnia", "design": {"dopant": "Hg", "codopant": "Ta", "share": 25}, "added_cations_1e14_per_cm2": {"Hg": 5.44, "Ta": 1.81}, "method": "Learned potentials made this structure. NEP89 quenched the two films, and PET-MAD relaxed them, and then, with every mass set to 25 u, melted the middle of the stack at 5000 K, held it at 3200 K for 4.5 ps, cooled it to 1400 K in 9 ps and then to 100 K, and relaxed it. r²SCAN at 500 eV (PAW, Γ point, dipole correction) then relaxed it for up to 12 steps, towards 0.12 eV/Å. Atoms tagged 0 stayed where the potentials put them, and those tagged 2 moved as one body. The undoped stacks' and crystalline oxides' values were calculated beforehand in the DFT code, with the same PAW files. A threshold shift is the vacuum step of a blank, which is the same stack with a layer of HfO₂, less this stack's.", "check_against_measurements": "This method missed its check: for six elements, differences between mean shifts were 0.32 V off, where 0.25 was allowed and predicting no change gives 0.44. That supports a large change's direction, and not its size. The other quantities are unchecked. No measured shift was compared for Hg.", "limits": "There is no silicon channel, gate metal or fixed charge, and the layer was put at the interface by hand. The potentials have no explicit long-range electrostatics. PET-MAD's energies favour large dipoles more than r²SCAN's do, so it probably exaggerates differences between layers. The slab's free faces can set its gap. The melt's height is fixed by an assumed volume for each oxide, which the added thickness mostly repeats.", "note": "This is one small glass. Its step scatters from glass to glass by 0.6 to 1.2 V, depending on the layer, so only the mean of many is a prediction. A state's shares are as the DFT code divides it among the atoms, and another division would give other shares.", "zero_of_the_shifts": "The blank only adds HfO₂ to HfO₂, which should shift nothing, yet its vacuum step lies 0.26 ± 0.05 V from that of the stack with no layer, for an unknown cause. So the zero of these shifts is unsure by about that much, and those from the blank were mostly more negative than the measured ones.", "r2SCAN": {"vacuum_step_hafnia_less_silica_eV": -0.367, "slab_gap_eV": 0.261, "highest_filled_state_shares": {"O": 0.95, "Si": 0.0, "Hf": 0.05, "Ta": 0.0, "Hg": 0.0}, "lowest_empty_state_shares": {"O": 0.42, "Si": 0.01, "Hf": 0.02, "Ta": 0.0, "Hg": 0.55}, "threshold_shift_V": -1.259, "largest_force_left_eV_per_angstrom": 0.685, "dopants": {"Hg": {"effective_coordination_number": 2.53, "oxygen_bond_angstrom": 2.094, "share_of_its_oxygens_on_Si": 0.6, "share_of_its_oxygens_on_Hf": 0.53}, "Ta": {"effective_coordination_number": 5.0, "oxygen_bond_angstrom": 1.974, "share_of_its_oxygens_on_Si": 0.08, "share_of_its_oxygens_on_Hf": 1.0}}, "Si_O_Si_bridges": 41, "oxygens_on_one_Si": 14, "O_O_bonds": 0}, "structure_from_the_learned_potentials": {"cell_angstrom": [10.5, 10.5, 29.0], "elements": "O Si O O O O O O O O O O O Si Si Si O O Si Si O O O O Si Si O Si Si O Si O Si O O O O Si O Si Si O O O Si O O O O O Si O O O O O O O Si O Si O Si O O Si Si Si Si O O O O Hf O O O Hf O O O Hf O O Hf O O Hf Hf O O Hf O O O O Hf O O O O Hf Hf O Hf O Hf Hf O Hf O O O Hf O O Hf O O Hf O O O Hf Hf O Hf O O O O Hf Hf O O Hf O O O O O Hf O O O O Ta Hg O Hg O O O Hg O O Hg O O Hg Hg Ta O", "tags": "1001100011101111001100100000111001101100011111010110100111100001110011001211212221112211222111111221212222212112122211212211211122122112211122211111111111111111111", "positions_angstrom": [[5.551, 1.982, 12.09], [8.002, 7.991, 5.891], [7.133, 3.147, 7.262], [7.798, 6.583, 9.342], [3.07, 3.987, 10.136], [8.863, 3.274, 5.354], [6.727, 7.056, 5.504], [1.797, 2.548, 8.341], [10.396, 1.851, 16.885], [2.428, 6.367, 10.787], [8.926, 4.652, 11.977], [3.029, 1.208, 6.427], [0.959, 8.659, 10.781], [4.412, 0.91, 11.659], [8.894, 1.241, 16.612], [3.829, 4.108, 15.265], [7.755, 9.486, 5.229], [6.931, 1.698, 5.005], [8.752, 4.145, 13.513], [2.324, 7.93, 11.197], [6.109, 5.636, 7.637], [7.339, 0.576, 7.365], [9.885, 0.222, 11.532], [2.779, 5.827, 8.243], [5.842, 5.8, 6.05], [6.678, 1.872, 8.132], [9.803, 2.257, 7.81], [6.895, 0.259, 5.807], [4.649, 9.279, 9.465], [1.746, 3.675, 12.347], [2.12, 2.962, 10.967], [10.271, 7.116, 8.022], [10.006, 3.238, 6.491], [0.598, 2.615, 10.379], [7.481, 3.056, 13.568], [5.298, 10.439, 5.809], [8.406, 5.391, 14.504], [5.91, 3.232, 13.059], [10.113, 4.796, 6.937], [2.876, 5.554, 6.643], [8.895, 7.682, 8.68], [7.177, 1.999, 9.63], [4.774, 3.282, 14.21], [5.07, 0.018, 10.433], [1.295, 3.255, 13.839], [1.582, 1.698, 14.116], [8.03, 8.326, 7.476], [4.953, 5.875, 9.867], [1.516, 6.285, 6.058], [4.048, 0.039, 12.973], [10.364, 9.758, 10.356], [4.183, 9.732, 7.975], [5.021, 7.94, 14.078], [0.881, 2.665, 5.842], [4.234, 6.1, 5.919], [9.172, 8.825, 9.762], [2.253, 4.207, 14.772], [3.466, 8.595, 10.284], [3.34, 5.52, 9.749], [3.01, 3.944, 6.449], [10.464, 6.344, 6.598], [6.355, 4.455, 5.235], [4.367, 0.51, 7.012], [3.031, 1.619, 11.125], [0.39, 0.268, 9.162], [6.168, 6.575, 8.996], [2.219, 2.569, 6.761], [7.271, 3.165, 5.649], [0.442, 1.868, 8.939], [5.788, 8.159, 9.135], [9.401, 7.14, 5.592], [5.075, 1.674, 7.915], [7.652, 9.978, 20.133], [9.194, 10.064, 23.567], [1.783, 4.475, 18.655], [3.962, 7.338, 20.288], [5.694, 8.601, 22.174], [8.74, 8.57, 16.779], [2.194, 0.824, 21.987], [2.195, 3.349, 22.175], [7.445, 0.858, 23.943], [3.387, 9.138, 14.168], [8.974, 0.145, 15.365], [2.286, 1.888, 18.237], [7.443, 7.482, 22.463], [3.943, 6.108, 23.935], [5.87, 4.573, 12.137], [2.25, 0.612, 19.916], [2.195, 10.066, 23.568], [3.945, 8.916, 23.995], [9.192, 0.818, 21.984], [7.342, 3.094, 18.698], [7.078, 2.087, 20.398], [5.792, 4.388, 18.28], [2.408, 7.26, 18.168], [3.979, 4.794, 19.986], [5.807, 0.497, 19.885], [3.945, 0.858, 23.938], [2.195, 8.599, 22.176], [7.15, 7.884, 15.835], [5.695, 6.075, 21.982], [0.456, 2.963, 18.57], [3.944, 2.233, 22.468], [9.194, 3.344, 22.179], [5.694, 4.818, 23.564], [7.441, 3.668, 23.993], [3.943, 7.485, 22.465], [1.362, 8.589, 16.988], [7.443, 8.916, 23.99], [5.341, 7.237, 16.112], [3.902, 1.98, 20.328], [0.446, 3.665, 23.993], [9.227, 1.846, 19.181], [5.695, 10.067, 23.567], [9.196, 8.595, 22.175], [0.442, 6.106, 23.943], [8.961, 6.143, 19.784], [0.481, 10.155, 20.304], [9.198, 6.068, 21.982], [2.255, 6.032, 19.774], [2.189, 6.073, 21.985], [3.945, 3.668, 23.993], [7.505, 4.72, 20.012], [5.755, 5.863, 19.788], [0.444, 7.479, 22.469], [0.898, 2.27, 20.351], [4.046, 3.227, 18.633], [3.882, 8.562, 16.327], [0.445, 8.915, 23.995], [7.444, 6.109, 23.935], [7.34, 7.199, 20.386], [2.194, 4.817, 23.566], [7.443, 2.231, 22.469], [0.399, 6.776, 20.25], [7.904, 2.505, 16.75], [0.445, 2.23, 22.467], [5.694, 3.35, 22.173], [9.422, 4.433, 18.364], [3.98, 9.911, 20.245], [8.318, 0.055, 17.638], [5.697, 0.824, 21.986], [9.194, 4.816, 23.567], [0.442, 0.856, 23.939], [10.314, 9.335, 18.065], [8.624, 7.09, 18.083], [10.174, 3.498, 14.04], [9.304, 10.496, 19.501], [8.088, 3.414, 10.658], [1.806, 9.639, 15.312], [8.324, 7.609, 12.709], [4.51, 5.558, 15.429], [3.764, 3.284, 16.626], [5.575, 9.594, 18.355], [5.524, 6.347, 12.966], [5.612, 1.878, 18.401], [5.244, 7.023, 18.14], [9.005, 5.086, 16.416], [2.517, 9.82, 18.258], [2.506, 8.073, 12.784], [2.149, 1.36, 16.128], [9.594, 0.177, 13.479], [4.039, 8.643, 18.718], [10.346, 7.758, 15.981]]}, "structure_after_r2SCAN": {"cell_angstrom": [10.5, 10.5, 29.0], "elements": "O Si O O O O O O O O O O O Si Si Si O O Si Si O O O O Si Si O Si Si O Si O Si O O O O Si O Si Si O O O Si O O O O O Si O O O O O O O Si O Si O Si O O Si Si Si Si O O O O Hf O O O Hf O O O Hf O O Hf O O Hf Hf O O Hf O O O O Hf O O O O Hf Hf O Hf O Hf Hf O Hf O O O Hf O O Hf O O Hf O O O Hf Hf O Hf O O O O Hf Hf O O Hf O O O O O Hf O O O O Ta Hg O Hg O O O Hg O O Hg O O Hg Hg Ta O", "tags": "1001100011101111001100100000111001101100011111010110100111100001110011001211212221112211222111111221212222212112122211212211211122122112211122211111111111111111111", "positions_angstrom": [[5.647, 1.758, 12.159], [8.002, 7.991, 5.891], [7.133, 3.147, 7.262], [7.805, 6.571, 9.344], [3.113, 3.929, 10.11], [8.863, 3.274, 5.354], [6.727, 7.056, 5.504], [1.797, 2.548, 8.341], [10.407, 1.81, 16.84], [2.453, 6.291, 10.792], [8.86, 4.716, 11.979], [3.029, 1.208, 6.427], [0.956, 8.567, 10.68], [4.448, 0.782, 11.67], [8.891, 1.24, 16.635], [3.869, 3.894, 15.296], [7.755, 9.486, 5.229], [6.931, 1.698, 5.005], [8.787, 4.064, 13.455], [2.311, 7.862, 11.154], [6.109, 5.636, 7.637], [7.339, 0.576, 7.365], [9.999, 0.099, 11.633], [2.779, 5.827, 8.243], [5.842, 5.8, 6.05], [6.678, 1.872, 8.132], [9.803, 2.257, 7.81], [6.895, 0.259, 5.807], [4.646, 9.23, 9.444], [1.867, 3.583, 12.362], [2.191, 2.891, 10.954], [10.271, 7.116, 8.022], [10.006, 3.238, 6.491], [0.649, 2.571, 10.402], [7.534, 2.99, 13.554], [5.298, 10.439, 5.809], [8.445, 5.27, 14.537], [5.942, 3.052, 13.068], [10.113, 4.796, 6.937], [2.876, 5.554, 6.643], [8.895, 7.682, 8.68], [7.169, 2.018, 9.633], [4.822, 3.094, 14.226], [5.11, -0.077, 10.438], [1.337, 3.129, 13.817], [1.482, 1.552, 14.081], [8.03, 8.326, 7.476], [4.973, 5.835, 9.875], [1.516, 6.285, 6.058], [4.032, -0.117, 12.955], [10.375, 9.716, 10.357], [4.183, 9.732, 7.975], [4.978, 7.707, 13.987], [0.881, 2.665, 5.842], [4.234, 6.1, 5.919], [9.147, 8.825, 9.774], [2.296, 4.03, 14.795], [3.469, 8.536, 10.271], [3.362, 5.468, 9.73], [3.01, 3.944, 6.449], [10.464, 6.344, 6.598], [6.355, 4.455, 5.235], [4.367, 0.51, 7.012], [3.111, 1.554, 11.117], [0.363, 0.265, 9.187], [6.178, 6.551, 8.993], [2.219, 2.569, 6.761], [7.271, 3.165, 5.649], [0.444, 1.864, 8.942], [5.779, 8.121, 9.099], [9.401, 7.14, 5.592], [5.075, 1.674, 7.915], [7.695, 9.67, 20.072], [9.208, 9.826, 23.534], [1.98, 4.233, 18.648], [3.969, 7.136, 20.204], [5.707, 8.362, 22.141], [8.522, 8.647, 17.131], [2.207, 0.585, 21.954], [2.208, 3.111, 22.143], [7.458, 0.619, 23.91], [3.382, 8.977, 14.146], [8.864, 0.133, 15.407], [2.274, 1.659, 18.192], [7.456, 7.244, 22.431], [3.956, 5.87, 23.902], [5.812, 4.348, 12.088], [2.257, 0.397, 19.897], [2.208, 9.828, 23.536], [3.959, 8.678, 23.962], [9.206, 0.58, 21.951], [7.257, 2.839, 18.677], [7.168, 1.743, 20.361], [5.738, 4.165, 18.288], [2.357, 7.089, 18.096], [4.01, 4.602, 20.048], [5.815, 0.239, 19.854], [3.958, 0.62, 23.906], [2.208, 8.36, 22.144], [7.154, 7.902, 15.796], [5.708, 5.836, 21.949], [0.529, 2.822, 18.554], [3.957, 1.995, 22.435], [9.207, 3.106, 22.146], [5.708, 4.579, 23.531], [7.454, 3.43, 23.961], [3.956, 7.246, 22.433], [1.278, 8.484, 17.041], [7.456, 8.678, 23.958], [5.329, 7.048, 16.071], [3.892, 1.745, 20.293], [0.459, 3.427, 23.961], [9.252, 1.906, 19.172], [5.708, 9.829, 23.534], [9.209, 8.357, 22.143], [0.455, 5.868, 23.911], [8.994, 5.946, 19.795], [0.467, 9.93, 20.295], [9.211, 5.829, 21.95], [2.296, 5.847, 19.766], [2.202, 5.834, 21.952], [3.958, 3.429, 23.96], [7.56, 4.481, 19.899], [5.775, 5.639, 19.772], [0.457, 7.24, 22.436], [0.914, 2.026, 20.312], [3.987, 3.061, 18.671], [3.932, 8.382, 16.282], [0.458, 8.677, 23.962], [7.457, 5.871, 23.902], [7.332, 6.954, 20.356], [2.207, 4.578, 23.534], [7.456, 1.992, 22.436], [0.434, 6.559, 20.214], [7.927, 2.539, 16.72], [0.458, 1.992, 22.435], [5.707, 3.112, 22.14], [9.704, 4.458, 18.348], [3.988, 9.676, 20.152], [8.257, 0.169, 17.762], [5.71, 0.586, 21.954], [9.208, 4.577, 23.534], [0.455, 0.617, 23.906], [10.252, 9.293, 18.073], [8.576, 6.985, 18.11], [10.223, 3.483, 13.956], [9.277, 10.582, 19.762], [8.006, 3.509, 10.619], [1.786, 9.419, 15.311], [8.902, 7.506, 14.165], [4.543, 5.354, 15.43], [3.801, 3.043, 16.628], [5.645, 9.319, 18.299], [5.416, 6.11, 12.883], [5.596, 1.64, 18.405], [5.242, 6.787, 18.06], [9.045, 4.922, 16.479], [2.507, 9.625, 18.192], [2.426, 8.001, 12.753], [2.147, 1.171, 16.085], [9.653, 0.188, 13.578], [4.048, 8.422, 18.634], [10.051, 7.887, 15.958]]}, "run_times": ["melt and quench of 2 cells with the learned potential PET-MAD, 64 runs (163 atoms): 2,090 to 4,747 s each on 4 vCPUs (AMD EPYC, Intel Xeon).", "r²SCAN relaxation, 121 runs (163 atoms): 178 to 1,068 s each on 16 vCPUs (AMD EPYC, Intel Xeon).", "HSE06 single point, 3 runs (163 atoms): 569 to 988 s each on 16 vCPUs (AMD EPYC, Intel Xeon)."]}